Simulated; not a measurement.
{"what": "The least recoil energy that knocks H off a surface, as in sputtering and in the ion step of plasma atomic layer etching", "surface": "amorphous SiO₂ with 4.1 Si–CH₃ per nm²", "kick": "It's given to the H atom, along the outward normal.", "series": "Other records change the material, its ending, the modifier, its coverage, the kicked atoms or the angle.", "method": "Born–Oppenheimer molecular dynamics in plane-wave PAW DFT, with r²SCAN in VASP, a cutoff of 400 eV and no dipole correction. It has Γ alone, Gaussian smearing of 0.08 eV, whose free energy it follows, and the PAW files C, H, O and Si.", "search": "The kicked atoms are given one common velocity, and the rest start still, at 0 K. Velocity Verlet moves them on VASP's forces, with no thermostat and a time step that keeps each move under about 0.1 Å. As bonds stretch, the electrons are solved again from spin-polarised starts, and a lower state is taken. A trial near the threshold then goes back to about where that state became the lower. The energy that it still gains is added to the outward motion of the kicked atoms and their ligands. A trial ends once the leading atom has turned back, or has come clear, with whatever it carries, by 2.5 Å more than the covalent radii's sum and at least 4 Å, or by 0.8 Å less once it's over the whole slab and pulled by under 0.2 eV/Å. One that does neither in 1.6 ps or 700 steps, or that nears the slab's next image, counts as not leaving. One that is clear counts as leaving if it has energy to spare. That is its kinetic energy along the normal, less the binding that remains and the numerical drift of the total energy, of which a hot molecule, or one with atoms that weren't kicked, is charged only its rise's share. The binding comes from the slab and the fragment calculated apart, each neutral and as it stands. Kicks are tried until one that takes it off and one that doesn't lie within 6%. That assumes that a stronger kick never does less, which can fail where the atom runs into others or can take them with it. Where that seemed likely, a weaker kick was tried too.", "limits": "This is one site and one direction, and counts only the first flight. What leaves is taken to be neutral, and the electrons stay in their lowest state that was found. Their total spin is free to change, which a real flight may be too quick for, and would then cost more. There are no vibrations, which would spread the threshold, and no spin–orbit coupling, which would lower it for a heavy open-shell atom. It isn't the ion energy at which sputtering begins, since an ion passes on only part of its energy, and that has to be turned outwards.", "check_against_measurements": "Three thresholds in r²SCAN were checked against electron-beam damage. A threshold's largest part is the energy to free an atom, which was checked by 24 elements' cohesive energies, without zero-point or spin–orbit terms. In r²SCAN those are a mean of 0.36 eV (6%) off, and the differences between elements 0.51 eV (25%), of which 94% have the right sign. The three thresholds meet the marks that were set beforehand, and those differences miss theirs, of 20%. Neither check has a surface of this sort, so it's unchecked.", "slab": "C₆H₂₄O₅₄Si₂₉, over 145 Å². The slab was cut from a glass that the learned potential PET-MAD-S 1.6 quenched from the melt, and that r²SCAN+rVV10 relaxed to zero stress. Its lower part is held, and the cut bonds there are capped with H or OH. That potential chose which silanols to condense, and annealed the top, and r²SCAN+rVV10 then chose among several forms. CH₃ took the place of every silanol's OH, and one Si bears two. This is one patch of 1.5 nm² of one glass, whose sites differ from each other and from other patches'. It has strained small rings, and hollows about 5 Å deep. Its CH₃ are crowded, so taking one off can also release strain. Its lattice is r²SCAN+rVV10's, from our DFT code. Its free atoms were relaxed in r²SCAN in VASP, to a largest force of 0.04 eV/Å.", "threshold_in_r²SCAN": {"eV": 4.95, "between_eV": [4.821, 5.086], "found": "as the middle of those two kicks, to within 2.7%", "the_H_leaves_just_above_it_as": "H", "ratio_to_the_frozen_removal_energy": 1.03}, "the_kicked_atoms": {"about": "In r²SCAN, before the kick. Bonds are judged by distance, up to 1.25 times the covalent radii's sum, but none is counted between a compound's cations, and only one for an H on a non-metal. Bader's charges scatter by about 0.1 e between like atoms.", "kicked_mass_Da": 1.0, "depth_of_the_H_under_the_highest_atom_Å": 0.0, "bonds_to_the_rest_Å": {"H–C": [1.09]}, "Bader_charges_e": {"the_kicked_H": 0.05, "mean_of_the_atoms_that_hold_it": {"C": -0.78}}, "the_slab's_gap_on_these_k_points_eV": 6.2}, "frozen_removal_energy": {"about": "The energy to take the kicked atoms far away with every atom frozen, theirs and the slab's, as single points on the r²SCAN structure. The slab and the free atoms are each neutral, and each the lowest that a few starting spins led to. The other methods start from r²SCAN's electronic states, and only rVV10 has long-range dispersion. Nothing relaxes, so it's more than a desorption energy.", "eV": {"r²SCAN": 4.81, "r²SCAN+rVV10": 4.82, "PBEsol": 5.08, "RPBE": 4.76, "HSE06": 4.89}, "the_methods": "agree that it costs energy", "spread_eV": 0.32, "spread_%_of_r²SCAN's": 6.6, "moments_in_r²SCAN_μB": {"free H": 1, "the slab that is left": 1.0}}, "trials_in_r²SCAN": [{"kick_eV": 4.821, "outcome": "the H turned back", "after_fs": 22, "steps_calculated": 29, "highest_rise_Å": 1.6, "gained_by_changes_of_spin_state_eV": 0.03, "drift_of_the_total_energy_%_of_the_kick": 0.3}, {"kick_eV": 5.086, "outcome": "H leaves", "after_fs": 36, "steps_calculated": 42, "highest_rise_Å": 2.73, "kinetic_energy_along_the_normal_eV": 0.07, "binding_that_remains_eV": 0.01, "spare_eV": 0.05, "gained_by_changes_of_spin_state_eV": 0.01, "drift_of_the_total_energy_%_of_the_kick": 0.3}, {"kick_eV": 5.366, "outcome": "H leaves", "after_fs": 27, "steps_calculated": 41, "highest_rise_Å": 3.1, "kinetic_energy_along_the_normal_eV": 0.29, "binding_that_remains_eV": 0.01, "spare_eV": 0.27, "gained_by_changes_of_spin_state_eV": 0.01, "drift_of_the_total_energy_%_of_the_kick": 0.3}, {"kick_eV": 7.03, "outcome": "H leaves", "after_fs": 10, "steps_calculated": 28, "highest_rise_Å": 2.45, "kinetic_energy_along_the_normal_eV": 2.03, "binding_that_remains_eV": 0.05, "spare_eV": 1.97, "gained_by_changes_of_spin_state_eV": 0.17, "drift_of_the_total_energy_%_of_the_kick": 0.2}], "the_slowest_flight_that_left": {"about": "In r²SCAN, after the kick of 5.086 eV. The rise, the kinetic energy and the pull are along the normal, for the centre of mass of the kicked atoms with any ligands that hung on them, less any that have broken away. Their moment is that within the PAW spheres, which hold only part of it.", "columns": ["fs", "rise_Å", "kinetic_energy_eV", "the_cell's_potential_energy_eV", "pull_back_eV_per_Å", "moment_μB"], "rows": [[1.83, 0.53, 3.49, 1.56, 4.35, 0.0], [4.27, 1.04, 1.38, 3.51, 3.69, 0.0], [8.17, 1.51, 0.41, 4.38, 1.23, 0.32], [16.93, 2.0, 0.08, 4.57, 0.17, 0.37], [31.77, 2.56, 0.07, 4.7, 0.0, 0.38]], "hardest_pull_eV_per_Å": 4.36, "at_a_rise_of_Å": 0.62, "as_H_comes_clear": {"angle_from_the_normal_deg": 51, "kinetic_energy_of_its_sideways_motion_eV": 0.11, "kinetic_energy_of_the_slab_eV": 0.12, "largest_move_of_an_atom_of_the_slab_Å": 1.06}}, "least_energy_of_a_particle_that_could_give_the_kick": {"about": "By the kinematics of one elastic head-on collision, from the r²SCAN threshold. They hold only for one direct hit from behind the atom, as by an electron that has crossed a thin foil, and aren't thresholds for a plasma's ions.", "an_ion_eV": {"He": 7.71, "Ne": 27.3, "Ar": 51.6, "Kr": 105.0, "Xe": 164.0}, "an_electron_keV": 2.27}, "tests_of_the_method": {"The frozen removal energy in r²SCAN on a shifted 2×2 mesh": {"eV": 4.81, "difference_eV": 0.0, "difference_%": 0.0}}, "structure": {"about": "In Å, with atoms counted from 0.", "cell": [[12.048, 0.0, 0.0], [-0.184, 12.041, 0.0], [0.0, 0.0, 25.3]], "symbols": ["O", "Si", "Si", "Si", "O", "Si", "O", "O", "O", "O", "O", "O", "O", "O", "O", "O", "Si", "Si", "Si", "Si", "Si", "Si", "O", "Si", "O", "O", "O", "O", "O", "O", "O", "O", "O", "Si", "O", "O", "Si", "O", "O", "O", "Si", "O", "Si", "O", "Si", "Si", "Si", "Si", "O", "O", "O", "Si", "O", "O", "O", "O", "Si", "O", "O", "O", "O", "Si", "O", "O", "O", "O", "Si", "O", "Si", "O", "Si", "Si", "O", "Si", "Si", "O", "O", "O", "Si", "O", "H", "H", "O", "O", "H", "H", "H", "H", "O", "C", "H", "H", "H", "C", "H", "H", "H", "C", "H", "H", "H", "C", "H", "H", "H", "C", "H", "H", "H", "C", "H", "H", "H"], "positions": [[8.161, 3.645, 3.092], [6.606, 3.958, 3.436], [6.571, 8.685, 3.449], [0.771, 0.764, 3.654], [7.192, 10.182, 3.744], [9.444, 3.98, 4.027], [5.076, 8.57, 4.086], [7.549, 7.546, 4.092], [5.941, 2.668, 4.148], [2.237, 0.405, 4.21], [6.488, 5.182, 4.481], [9.145, 0.083, 4.704], [11.695, 0.874, 4.784], [9.067, 5.368, 4.81], [3.884, 10.753, 4.875], [9.703, 2.679, 4.951], [7.654, 6.183, 4.968], [7.948, 10.878, 5.0], [10.2, 1.178, 5.301], [4.285, 9.267, 5.312], [2.985, 4.307, 5.334], [3.326, 0.06, 5.346], [8.806, 9.659, 5.647], [5.352, 2.524, 5.668], [4.459, 1.175, 5.653], [2.943, 5.9, 5.483], [2.968, 8.441, 5.835], [4.364, 3.757, 5.976], [1.782, 3.62, 6.184], [6.863, 11.426, 6.101], [7.343, 6.438, 6.534], [5.329, 9.28, 6.562], [2.308, 11.819, 6.685], [2.827, 7.035, 6.598], [6.5, 2.623, 6.825], [10.34, 1.099, 6.904], [9.226, 9.482, 7.204], [4.132, 7.031, 7.58], [10.7, 10.05, 7.459], [11.707, 3.284, 7.605], [1.28, 3.341, 7.701], [9.045, 7.969, 7.709], [7.1, 11.454, 7.717], [9.01, 3.144, 7.839], [4.982, 8.391, 7.918], [7.712, 7.077, 7.971], [10.439, 2.342, 7.945], [7.56, 2.412, 8.038], [1.404, 6.83, 7.358], [7.91, 0.844, 8.063], [8.199, 10.351, 8.087], [2.033, 0.313, 8.139], [1.964, 1.948, 8.228], [0.354, 11.837, 8.39], [6.421, 7.94, 8.509], [1.658, 4.604, 8.688], [11.447, 10.609, 8.778], [5.896, 11.218, 8.771], [3.989, 9.243, 8.867], [8.076, 6.006, 9.103], [2.819, 11.657, 9.24], [1.167, 6.163, 8.828], [7.042, 2.725, 9.553], [0.293, 9.349, 9.25], [10.741, 1.779, 9.417], [10.403, 11.214, 9.882], [3.396, 10.305, 9.945], [11.726, 6.203, 9.486], [6.007, 11.186, 10.435], [9.741, 6.952, 11.052], [10.32, 0.673, 10.526], [8.569, 5.85, 10.662], [2.268, 9.594, 10.873], [7.342, 1.822, 10.919], [1.16, 8.551, 10.361], [4.574, 10.653, 10.967], [6.221, 0.666, 10.965], [8.762, 1.001, 10.868], [11.334, 6.639, 11.052], [0.085, 8.024, 11.444], [5.891, 4.253, 2.189], [6.495, 8.504, 2.0], [0.771, 2.226, 2.933], [0.269, 11.59, 2.618], [10.634, 4.226, 3.212], [2.94, 4.14, 3.884], [1.397, 2.37, 2.221], [11.44, 11.547, 2.236], [1.954, 7.212, 9.815], [11.967, 5.389, 12.263], [-0.045, 4.374, 11.869], [0.936, 5.682, 12.538], [11.373, 5.381, 13.182], [7.112, 2.759, 12.484], [7.806, 3.57, 12.677], [6.095, 3.159, 12.521], [7.2, 2.033, 13.3], [9.47, 4.246, 10.784], [10.389, 4.324, 10.201], [9.733, 3.959, 11.801], [8.912, 3.454, 10.316], [7.325, 10.084, 11.072], [7.118, 9.069, 10.727], [8.328, 10.341, 10.739], [7.3, 10.083, 12.166], [11.342, 0.832, 12.043], [11.212, 1.809, 12.516], [11.072, 0.064, 12.773], [0.356, 0.707, 11.811], [7.102, 6.118, 11.751], [6.293, 5.435, 11.479], [7.333, 5.976, 12.81], [6.725, 7.136, 11.629]], "held_atoms": [0, 1, 2, 3, 4, 5, 6, 7, 8, 9, 10, 11, 12, 13, 14, 15, 16, 17, 18, 19, 21, 22, 26, 29, 31, 32, 80, 81, 82, 83, 84, 85, 86, 87], "kicked_atoms": [96], "direction_of_the_kick": [0, 0, 1], "moves_of_over_0.2_Å_by_the_end_of_the_trial_at_5.086_eV": {"H 94": [0.24, -0.63, 0.42], "H 95": [0.21, -0.87, 0.57], "H 96": [-0.19, 1.73, 2.73]}}, "run_times": ["r²SCAN relaxation in VASP (113 atoms): 681 s on 32 vCPUs (AMD EPYC).", "single point in VASP (r²SCAN), 7 runs (112 to 113 atoms): 67 to 488 s each on 32 vCPUs (AMD EPYC).", "single points of a free atom or molecule in VASP, in several spin states (r²SCAN) (1 atoms): 19 s on 16 vCPUs (Intel Xeon).", "a leg of a r²SCAN trajectory in VASP, 5 runs (113 atoms): 1,264 to 2,377 s each on 32 vCPUs (AMD EPYC, Intel Xeon).", "single points in VASP (r²SCAN, r²SCAN+rVV10, PBEsol, RPBE), 2 runs (112 to 113 atoms): 152 to 205 s each on 32 vCPUs (AMD EPYC, Intel Xeon).", "single points of a free atom or molecule in VASP, in several spin states (r²SCAN, r²SCAN+rVV10, PBEsol, RPBE) (1 atoms): 44 s on 16 vCPUs (Intel Xeon).", "r²SCAN single point in VASP, with Bader's charges by critic2 (113 atoms): 157 s on 32 vCPUs (AMD EPYC).", "single points in VASP (r²SCAN, HSE06), 2 runs (112 to 113 atoms): 304 to 711 s each on 32 vCPUs (AMD EPYC, Intel Xeon).", "single points of a free atom or molecule in VASP, in several spin states (r²SCAN, HSE06) (1 atoms): 64 s on 16 vCPUs (AMD EPYC)."]}